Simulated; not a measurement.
{"formula": "Ca2MgAu2", "space_group": "C2/m", "property": "optical response and colour of a metal", "method": {"name": "r²SCAN", "program": "dft", "known_error": "In our tests on 21 metals, its reflectance near 633 nm missed the measured one by 4 percentage points in the median, but by 19 to 28 in copper, TiN and AuAl₂, and in an earlier test by 38 in VN."}, "notes": ["The spectrum is that of independent particles, without local fields or spin–orbit coupling. The free electrons' damping isn't calculated, but taken as 0.1 eV. The transitions between bands are smeared by 0.1 eV, and their lifetimes, which would smooth peaks and dips, are left out.", "A reflectance is a flat surface's at normal incidence, and the colour is that of its mirror reflection in daylight. They and ε are means over polarisations. The film is free-standing and has that mean ε, and the sunlight is AM1.5G. The sphere is far smaller than the wavelength, and a value for a range is a mean over photon energy.", "r²SCAN puts the filled d bands of Au too high, so any transitions from them begin too low, in a true metal by some tenths of an eV.", "The lowest plasmon is taken as the first energy at which ε₁ rises through zero with an ε₂ under 2, or under 5 if that zero is sharp. The strongest peak of energy loss can lie far higher. Over 8 eV ε₁ often grazes zero, so the plasmon can be many eV wide, and another zero could have counted. Its energy hasn't been tested against measurement."], "values": {"unscreened_plasma_energy_of_free_electrons_eV": 4.18, "least_unscreened_plasma_energy_over_polarisations_eV": 3.97, "polarisation_of_plasmon_and_onset": "none, as they are those of the mean ε", "lowest_plasmon_eV": 8.93, "interband_onset_eV": null, "reflectance_percent": {"450 nm": 67, "550 nm": 74, "633 nm": 75, "650 nm": 75}, "permittivity_at_633_nm": {"ε1": -13, "ε2": 9.6}, "interband_ε2": {"0.5 eV": 86, "0.75 eV": 49, "1 eV": 31, "1.25 eV": 25, "1.5 eV": 18, "2 eV": 8.8, "3 eV": 3.3, "5 eV": 4.3}, "plasmonic_quality_−ε1/ε2_at_633_nm": 1.4, "colour_CIELAB": {"L*": 89, "a*": -1, "b*": 6, "C*": 6}, "sunlight_absorbed_by_an_opaque_piece_percent": 26, "daylight_through_a_10_nm_film_percent": 43, "width_of_hyperbolic_range_eV": 0.0, "absorption_of_a_small_sphere_in_water_um2_per_um3": {"400 to 700 nm": 40, "700 to 1350 nm": 4.2}, "mean_interband_ε2_from_800_to_2500_nm": 38}, "structure": {"cell": {"a": 12.14, "b": 4.29, "c": 10.95, "beta": 119.77}, "sites": [["Ca", "4i", 0.0175, 0, 0.1789], ["Ca", "4i", 0.1797, 0, 0.6037], ["Mg", "4i", 0.2855, 0, 0.1272], ["Au", "4i", 0.3658, 0, 0.9302], ["Au", "4i", 0.4819, 0, 0.6208]], "relaxed_in": "r²SCAN", "starting_structure": "a calculated one from the Alexandria database"}, "ground_state": {"method": "r²SCAN", "program": "dft", "energy_above_hull_meV_per_atom": 42, "magnetic_order": "none"}, "notes_on_the_results": {"notes": ["The free electrons' plasma energy is 4.18 eV (4.3 at 48° from a, 4.2 along b and 4.0 at 18° from c). The mean ε₁ first rises through zero at 4.13 eV, but with an ε₂ of 2.4 that is too damped to count as a plasmon. With such a loss a zero counts only if its width is under a fifth of its energy, and this one's width is 1.14 eV. The lowest zero that is sharp, or has little loss, is the plasmon at 8.93 eV.", "Up to 8 eV, the mean ε₂ of the transitions between bands has a local peak of 4.5 at 5.1 eV. It is already over 1 at 0.3 eV, the lowest energy that is looked at, so no onset is given. A clear window, in which it stays under 1 just above the plasmon, is looked for only where the plasmon lies under 5 eV.", "At 633 nm, depending on the polarisation, the reflectance runs from 72 to 79%, a contrast of 8 points by the unrounded values.", "Between 0.5 and 5 eV, a small sphere of it in water absorbs with its most prominent peak at 3.30 eV, where its cross-section for each volume is 112 μm² per μm³ and ε is −3.4 + 2.4i for the polarisation that absorbs most. The sphere's plasmon needs ε₁ near −3.5 and a small ε₂.", "From 3.88 eV to 4.37 eV, ε₁ is negative for one polarisation and positive for another, and that is the widest of several such stretches. But to count as hyperbolic it has to be larger in size than ε₂ in both, and no such range is 0.05 eV wide. Within that stretch it comes nearest at 4.04 eV, where ε is −1.1 + 2.2i at 60° from c and 0.88 + 1.8i along b."]}, "run_times": {"this_property": ["r²SCAN single point with independent-particle optics (10 atoms, 240 k-points, 120-point k-mesh for the optics, 159 bands, k·p interpolation between the k-points): 36 s on 16 vCPUs (AMD EPYC)."]}}